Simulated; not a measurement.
{"formula": "SmRuGe", "space_group": "Pnma", "property": "relaxed structure and formation energy", "method": {"name": "r²SCAN", "program": "our DFT code", "known_error": "On compounds of trivalent lanthanides with 4f in the core in our tests, it missed measured volumes by 1.5% and five formation enthalpies by 0.1 eV per atom on average. Its competing phases and elements may have used any of our builds. Put on one zero, their energies agreed within 0.13 meV per atom in nine of ten, but about one magnetic run in fifty ended in another state."}, "notes": ["A learned potential took the relaxation's first steps, and DFT finished it. No distortion of lower symmetry was looked for, except any that an order of spins or orbitals brings, so the crystal may be unstable against one.", "The hull is built from a list of measured and predicted phases of these elements, in the same method. Most of those were relaxed by a learned potential and then loosely by DFT, which in a few left the potential's cell as it was.", "The states at the Fermi level are averaged over about 0.1 eV.", "The formation energy is relative to rhombohedral Sm, hcp Ru and diamond Ge.", "A real form can lie above another if it is made at high pressure or temperature. DFT can also misrank two forms, as r²SCAN puts rutile above anatase, and hcp Co above bcc.", "Sm is calculated as trivalent, with its 4f electrons held in the core, so their moment and levels are left out. Its PAW file is pslibrary's, regenerated with an added f projector that was set by agreement with VASP.", "Holding 4f in the core leaves false steps in formation energy from one lanthanide to the next. The energy above the hull mostly cancels these steps. A frozen 4f shell overstates the lanthanides' contraction."], "values": {"formation_energy_eV_per_atom": -0.728, "energy_above_hull_meV_per_atom": 57, "band_gap_eV": 0.0, "states_at_fermi_level_per_eV_per_atom": 0.66, "unenhanced_sommerfeld_coefficient_mJ_per_K2_per_mol_of_atoms": 1.56, "density_g_per_cm3": 9.32, "volume_Å3_per_atom": 19.26, "magnetic_order_without_4f_moments": "none", "dimensions_of_bonding": 3, "is_polar": false, "nearest_neighbours_Å": {"Ru–Ge": 2.5, "Sm–Ru": 2.97}, "neighbours": {"Sm": "6 Ru (2 at 2.97, 2 at 3.00 and 2 at 3.61 Å), 6 Ge at 3.08 to 3.23 Å and 4 Sm (2 at 3.52 and 2 at 3.70 Å)", "Ru": "4 Ge (1 at 2.50, 1 at 2.58 and 2 at 2.59 Å), 6 Sm (2 at 2.97, 2 at 3.00 and 2 at 3.61 Å) and 2 Ru at 3.26 Å", "Ge": "4 Ru (1 at 2.50, 1 at 2.58 and 2 at 2.59 Å) and 6 Sm at 3.08 to 3.23 Å"}, "shortest_distances_of_other_pairs_Å": {"Ge–Ge": 3.92}, "lowest_mixture_of_other_formulas": [{"formula": "Sm3Ru2Ge2", "space_group": "Pbcm", "share_of_atoms": 0.583, "formation_energy_eV_per_atom": -0.722, "structure_is_from": "the Materials Project"}, {"formula": "SmRu2Ge2", "space_group": "I4/mmm", "share_of_atoms": 0.417, "formation_energy_eV_per_atom": -0.723, "structure_is_from": "the Materials Project"}], "energy_above_that_mixture_meV_per_atom": -5}, "measured": ["Measured at an unlisted temperature: a = 7.165 Å, b = 4.476 Å and c = 7.152 Å (Journal of Alloys and Compounds 365, 168, 2004; COD 1532936). The relaxed volume is 0.8% larger. In the measured cell, the relaxed fractional coordinates put every atom within 0.06 Å of its measured place.", "Measured: volume 19.11 Å³/atom (diffraction)."], "structure": {"cell": {"a": 7.182, "b": 4.514, "c": 7.128}, "sites": [["Sm", "4c", 0.0229, 0.25, 0.1883], ["Ru", "4c", 0.3497, 0.25, 0.9337], ["Ge", "4c", 0.196, 0.25, 0.6071]], "relaxed_in": "r²SCAN", "before_relaxation": {"source": "a measured one from the Crystallography Open Database", "space_group": "Pnma", "cell": {"a": 7.165, "b": 4.476, "c": 7.152}, "sites": [["Sm", "4c", 0.018, 0.25, 0.186], ["Ru", "4c", 0.351, 0.25, 0.937], ["Ge", "4c", 0.192, 0.25, 0.6]]}}, "notes_on_the_results": {"notes": ["The crystal lies 57 meV per atom above another structure of this formula, one from Alexandria in space group I4/mmm. That structure has a formation energy of −0.785 eV per atom and 20.7 Å³ per atom, and is listed with 6 atoms in its primitive cell. On its own mesh of k-points, that structure's gap is zero in r²SCAN.", "The relaxed crystal is itself among the listed phases, one from the Materials Project, and the Materials Project or the COD lists a sample in its space group.", "No lower state came from starting with parallel or opposed spins."]}, "run_times": {"relaxation_and_ground_state": ["Our DFT code, r²SCAN single point, 7 runs (12 atoms): from 14 s (144 k-points, light settings) to 34 s (144 k-points, spin-polarised, light settings) on 4 vCPUs (AMD EPYC), summing to 2.9 min.", "Our DFT code, r²SCAN single point, 4 runs: from 11 s (12 atoms, 400 k-points) to 24 s (24 atoms, 72 k-points, spin-polarised, light settings) on 16 vCPUs (AMD EPYC), summing to 69 s.", "Our DFT code, r²SCAN relaxation (12 atoms, 160 k-points, 6 steps): 17 s on 16 vCPUs (AMD EPYC).", "Our DFT code, r²SCAN single point with band energies (12 atoms, 192 k-points, bands at 190 k-points): 14 s on 16 vCPUs (AMD EPYC).", "Together these used 38 vCPU-minutes."]}}